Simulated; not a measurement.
{"formula": "Li3N", "space_group": "P6/mmm", "property": "spin–orbit splittings at the band edges", "method": {"name": "r²SCAN with spin–orbit coupling", "program": "dft", "known_error": "In our tests on 11 semiconductors with no atom heavier than tellurium, r²SCAN's split-off energies were typically 5% under the measured ones (in Carrier and Wei, arXiv:cond-mat/0403409), while its gaps are usually too narrow, and its spin splittings have had only one test against measurement (Sakano et al., arXiv:1205.3005)."}, "notes": ["The bands, and so the gap, were made self-consistent with spin–orbit coupling, with no atom moved.", "The crystal has an inversion, which with time reversal keeps every level twofold, so no band's spins are split.", "The remaining notes are on the crystal's structure and ground state.", "The gap in r²SCAN is typically 20 to 30% too narrow, by our tests."], "structure": {"cell": {"a": 3.61, "c": 3.856}, "sites": [["Li", "1a", 0, 0, 0], ["Li", "2d", "1/3", "2/3", 0.5], ["N", "1b", 0, 0, 0.5]], "relaxed_in": "r²SCAN", "starting_structure": "a measured one from the Crystallography Open Database"}, "values": {"r²SCAN_gap_without_the_coupling_eV": 1.48, "r²SCAN_gap_with_the_coupling_eV": 1.48, "valence_top_at": "A", "conduction_bottom_at": "Γ", "valence_spin_splitting_meV": 0, "valence_spin_splitting_coefficient_α_eV_Å": 0, "conduction_spin_splitting_meV": 0, "conduction_spin_splitting_coefficient_α_eV_Å": 0}, "measured": ["The measured band gap is 2.18 eV, an indirect gap, at an unstated temperature, by photoluminescence and excitation spectroscopy, taken here to be of the form with space group P6/mmm (quoted by Mohn et al., Journal of Chemical Theory and Computation, 2026).", "A measured gap includes the effects of vibrations and of spin–orbit coupling, which usually narrow it, and an optical one is lower again by the exciton's binding. Where the gap is indirect, a value that isn't said to be direct or indirect may be the lowest direct gap.", "Measured: band gap 2.2 eV (300 K).", "Measured: band gap 2.18 eV (hexagonal alpha-Li3N, single crystal, optical measurement)."], "ground_state": {"method": "r²SCAN", "program": "dft", "energy_above_hull_meV_per_atom": 0, "magnetic_order": "none"}, "notes_on_the_results": {"notes": ["Without the coupling, neither edge is a threefold level that lies clear of the other bands, so no split-off energy is given."]}, "run_times": {"this_property": ["r²SCAN+SOC single point with band energies (4 atoms, 294 k-points, with a search for the band edges over many further k-points): 5 s on 4 vCPUs (AMD EPYC)."]}}